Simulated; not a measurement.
{"formula": "La3MoO7", "space_group": "Pmn2_1", "property": "refractive index and optical absorption", "method": {"name": "r²SCAN+U by independent particles, moved to HSE06's gap, without excitons, local fields, phonons or spin–orbit coupling", "program": "dft", "known_error": "We have no test on magnets, and in our tests on 54 other crystals with direct gaps over 1.2 eV, it missed the refractive index measured below the gap by 3% on average."}, "notes": ["In a magnet one shift for all transitions is crude, and those within an ion's own shell, which colour many such crystals, are missing. r²SCAN+U misplaces the f levels of La, so the transitions from or to them are unreliable.", "The onsets share the error of HSE06's gap. In our one test on a magnet of a 4d or 5d metal HSE06's gap was about 2 eV wider than the measured one, and in 44 magnetic insulators of 3d metals it missed by 0.7 eV on average.", "The remaining notes are on the crystal's structure and ground state.", "The gap in r²SCAN+U may be too narrow, but a U on Mo or W can also open a gap in a crystal that is really a metal.", "r²SCAN+U can choose the wrong magnetic order, or give one to a crystal that really has none.", "A U can give moments to a compound with one d electron that really has none, as it does the metal SrVO₃, and VO₂, whose ions really pair.", "With a U, an order of the d orbitals can distort a crystal far more than it really does."], "caution": "Some of these results are doubtful; see the notes after them.", "structure": {"cell": {"a": 11.149, "b": 7.716, "c": 7.625}, "sites": [["La", "2a", 0, 0.2414, 0], ["La", "2a", 0, 0.7419, 0.0624], ["La", "4b", 0.2216, 0.499, 0.7301], ["La", "4b", 0.2244, 0.9982, 0.3407], ["Mo", "2a", 0, 0.2534, 0.5319], ["Mo", "2a", 0, 0.7527, 0.5367], ["O", "2a", 0, 0.0043, 0.4631], ["O", "2a", 0, 0.5037, 0.6081], ["O", "4b", 0.12, 0.7139, 0.344], ["O", "4b", 0.1214, 0.2148, 0.7324], ["O", "4b", 0.1259, 0.7906, 0.7065], ["O", "4b", 0.1311, 0.4956, 0.0109], ["O", "4b", 0.1316, 0.9974, 0.0641], ["O", "4b", 0.1336, 0.2922, 0.3842]], "relaxed_in": "r²SCAN+U (U = 2.7 eV on Mo)", "starting_structure": "a calculated one from the Materials Project"}, "values": {"refractive_index_at_long_wavelengths": 2.25, "electronic_permittivity": 5.07, "refractive_index_at_589_nm": 1.91, "refractive_index_at_589_nm_by_polarisation": {"along a": 2.3, "along b": 1.18, "along c": 2.24}, "birefringence_at_long_wavelengths": 0.133, "birefringence_at_589_nm": 1.117, "abbe_number": null, "onset_of_direct_absorption_at_1_per_μm_eV": 1.74, "onset_above_band_gap_eV": 0.14, "onset_of_direct_absorption_at_10_per_μm_eV": 1.81, "direct_absorption_at_589_nm_per_μm": 4.3, "efficiency_of_an_ideal_solar_cell_0.5_μm_thick_by_direct_absorption_percent": 16.9}, "ground_state": {"method": "r²SCAN+U", "program": "dft", "energy_above_hull_meV_per_atom": 6, "magnetic_order": "ferromagnetic", "kind_of_order_is_decided_in_this_method": false}, "notes_on_the_results": {"notes": ["Every transition is moved up by 0.37 eV, which makes the least direct gap 1.62 eV, as in HSE06. That is also its band gap, to within 0.02 eV.", "The transition across r²SCAN+U's least direct gap, at Γ, is forbidden or nearly so: its Kane energy 2|p|²/m is under 0.01 eV. The first transition at that point whose mean Kane energy is 1 eV or more lies 2.36 eV higher.", "Some polarisation reaches 1 per μm at 1.72 eV, and at 1.87 eV all of them do, a spread of 0.14 eV. By axis, it is first reached at 1.79 eV along a, 1.72 eV along b and 1.87 eV along c.", "Up to 9 eV, the mean ε₂, smoothed, has peaks of 2.5 at 1.9 eV and 3.8 at 4.5 eV.", "Light of 589 nm lies above the direct gap, so the index there is the real part of a complex one, which we haven't tested and which can change fast with the wavelength. The mean index doesn't rise from 656 nm to 486, where it is 2.43 and 2.21, so it has no Abbe number.", "The mean indices, the absorption, its onsets and the efficiency are from n and k averaged over the three principal polarisations, whose permittivities are the eigenvalues of the complex tensor. The electronic permittivity is the mean of those eigenvalues in the static limit, and so needn't be the mean index squared. At 589 nm the three polarisations have indices of 1.18, 2.24 and 2.30, and coefficients 4πk/λ of 11, 0.53 and 1.0 per μm. Where the polarisations differ much, a real film or powder can be far from their mean, depending on its grains' size and orientation.", "Sunlight (AM1.5G) offers 25.4 mA/cm² above the band gap of 1.60 eV, of which a film 500 nm thick on a mirror, with no reflection at its front, absorbs 14.2. With only the radiative loss of a perfect absorber with that gap, a film's efficiency would be 16.9%.", "HSE06 can hold up moments and open a false gap in a compound of a 4d or 5d metal that is really a metal, as many ruthenates and molybdates are.", "The remaining notes are on the crystal's structure and ground state.", "The crystal's relaxation began in space group Pnma with 44 atoms in the primitive cell, and didn't keep that symmetry.", "The crystal lies 6 meV per atom above another structure of this formula, one from the Materials Project in space group P2_12_12_1.", "The magnetic order is undecided, since the lowest states are too close to rank with confidence.", "The gap depends on the order: in r²SCAN+U and on the same k-points, another state, with opposed spins and no net moment, has a gap that is 0.10 eV wider."]}, "run_times": {"this_property": ["HSE06 single point with band energies, 2 runs (44 atoms, 18 k-points, bands at 2 k-points, spin-polarised): 11 to 13 min each on 32 vCPUs (AMD EPYC).", "PBEsol+U single point, 2 runs (44 atoms, 4 k-points, spin-polarised): 79 to 80 s each on 4 vCPUs (Intel Xeon).", "PBEsol+U search for the lowest filling of the orbitals (44 atoms, 4 k-points, spin-polarised, light settings): 14 min on 4 vCPUs (Intel Xeon).", "r²SCAN+U single point with independent-particle optics, 2 runs (44 atoms, 72 k-points, spin-polarised): 6.3 min (1 k-point for the optics, 221 empty bands) and 95 min (301 empty bands) on 16 vCPUs (Intel Xeon).", "Together these used 41 vCPU-hours."]}}